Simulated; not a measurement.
{"formula": "C13H16I2N4O", "space_group": "P-1", "property": "effective masses", "method": {"name": "r²SCAN+rVV10 without spin–orbit coupling or phonons, as the bare bands' conductivity masses, averaged over each edge's carriers at 300 K", "program": "The DFT code and BoltzTraP2 26.3.1"}, "notes": ["A carrier's mass is the harmonic mean over directions.", "The distance to the next band is the least at one k-point, among the states within 0.1 eV of the edge.", "Spin–orbit coupling on its heavy atoms can change the masses markedly.", "Values are capped at 50 mₑ. A heavier mass is only rough, and the interpolation's noise can make it far too light.", "Coordinates of k are in the reciprocal axes of the conventional cell.", "The remaining notes are on the crystal's structure and ground state.", "In a crystal of molecules, the gap in r²SCAN+rVV10 was typically 35 to 45% narrower than by G₀W₀ in our tests.", "With spin–orbit coupling a gap in r²SCAN+rVV10 is usually too narrow, so it needn't be nearer the real one than the gap without."], "structure": {"cell": {"a": 7.702, "b": 10.423, "c": 10.434, "alpha": 102.4, "beta": 99.58, "gamma": 98.39}, "sites": [["C", "2i", 0.0161, 0.2168, 0.4137], ["C", "2i", 0.0565, 0.915, 0.6568], ["C", "2i", 0.0539, 0.9895, 0.3441], ["C", "2i", 0.0512, 0.7873, 0.9511], ["C", "2i", 0.0717, 0.6556, 0.9197], ["C", "2i", 0.1919, 0.885, 0.0305], ["C", "2i", 0.2287, 0.0294, 0.4163], ["C", "2i", 0.2537, 0.4844, 0.9335], ["C", "2i", 0.2556, 0.3909, 0.5552], ["C", "2i", 0.2936, 0.1604, 0.4864], ["C", "2i", 0.3374, 0.0641, 0.7896], ["C", "2i", 0.3533, 0.8494, 0.0798], ["C", "2i", 0.3662, 0.7147, 0.0476], ["H", "2i", 0.004, 0.886, 0.2915], ["H", "2i", 0.0312, 0.4254, 0.145], ["H", "2i", 0.061, 0.704, 0.5816], ["H", "2i", 0.0768, 0.1902, 0.0889], ["H", "2i", 0.1285, 0.4206, 0.8754], ["H", "2i", 0.1801, 0.9895, 0.0554], ["H", "2i", 0.1605, 0.4244, 0.6157], ["H", "2i", 0.269, 0.4507, 0.482], ["H", "2i", 0.2969, 0.8599, 0.717], ["H", "2i", 0.2974, 0.4532, 0.0252], ["H", "2i", 0.3137, 0.9553, 0.4181], ["H", "2i", 0.3561, 0.4813, 0.8726], ["H", "2i", 0.3863, 0.3979, 0.6174], ["H", "2i", 0.429, 0.1984, 0.5441], ["H", "2i", 0.4858, 0.6804, 0.0833], ["H", "2i", 0.4647, 0.0445, 0.1728], ["O", "2i", 0.2843, 0.1699, 0.8009], ["N", "2i", 0.1855, 0.2505, 0.4837], ["N", "2i", 0.2276, 0.6232, 0.9692], ["N", "2i", 0.2345, 0.9407, 0.7213], ["N", "2i", 0.4916, 0.949, 0.1573], ["I", "2i", 0.2204, 0.6575, 0.3303], ["I", "2i", 0.4549, 0.2855, 0.2301]], "relaxed_in": "r²SCAN+rVV10", "starting_structure": "a measured one from the Crystallography Open Database"}, "values": {"electron_mass_mₑ": 5.5, "electron_masses_by_direction_mₑ": {"at 4° from c": 2.9, "along [1−10]": 5.6, "at 25° from [110]": 43}, "electron_density_of_states_mass_mₑ": 6.1, "effective_density_of_conduction_states_at_300_K_per_cm3": 3.8e+20, "conduction_bottom_at": "near k = (0.25, 0.2, −0.01)", "distance_to_the_next_conduction_band_eV": 0.07, "hole_mass_mₑ": 6.0, "hole_masses_by_direction_mₑ": {"along c": 2.3, "at 17° from [110]": 20, "at 13° from [1−10]": "over 50"}, "hole_density_of_states_mass_mₑ": 7.3, "effective_density_of_valence_states_at_300_K_per_cm3": 5e+20, "valence_top_at": "near k = (0.25, 0.2, −0.01)", "distance_to_the_next_valence_band_eV": 0.02}, "ground_state": {"method": "r²SCAN+rVV10", "program": "dft", "energy_above_hull_meV_per_atom": 191, "magnetic_order": "none"}, "notes_on_the_results": {"notes": ["Holes, whose edge lies at a point near k = (0.25, 0.2, −0.01): 2.29 mₑ along c, 19.8 at 17° from [110] and 67 at 13° from [1−10], with a harmonic mean of 5.97. Their density-of-states mass, with all bands and valleys, is 7.32 mₑ. At the edge's own wavevector, the next band lies 0.12 eV lower. Among the states within 0.1 eV of the edge, that vertical distance falls to about 0.02 eV."], "on_the_method": {"known_error": "We have no test on crystals of molecules or on bands as narrow as its electrons' and holes', whose masses depend strongly on the functional, and whose real carriers often hop as small polarons."}}, "run_times": {"this_property": ["r²SCAN+rVV10 single point with band energies, 6 runs (72 atoms, 12 k-points): from 13 s (bands at 38 k-points) to 2.5 min (bands at 320 k-points) on 16 vCPUs, summing to 7.3 min.", "BoltzTraP2, band interpolation and Boltzmann transport (72 atoms, 12 bands, 375 irreducible k-points): 5 s on 4 vCPUs (Intel Xeon).", "Together these used 2.0 vCPU-hours."]}}